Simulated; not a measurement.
{"property": "binding energies and charge levels of a defect pair", "host": "β-Ga₂O₃", "formula": "Ga2O3", "space_group": "C2/m", "defect": "F on a site of O next to Ge on a site of Ga", "symbol": "F_O–Ge_Ga", "method": "The defects' values and the gaps are calculated by DFT, and not measured. The main ones are the hybrid HSE06's, with PBE0's and r²SCAN's beside them where those were obtained. The program is the DFT code, a plane-wave PAW code, at 420 eV, with one mean-value k-point in each supercell. In every functional the cell is held at r²SCAN's lattice, and the host's sites and the distances between them are r²SCAN's. At each charge r²SCAN relaxed many starts in the small cell (sites, bonds made or broken, spins and random moves), and the best of those in the main cell. HSE06 then relaxed the best few at the charges that might be stable, with further starts where a carrier might settle on one atom. PBE0, whose gap is wider, relaxed HSE06's lowest states again. Charged cells have Kumagai and Oba's correction (Phys. Rev. B 89, 195205), by our own code, with the static permittivity. Band edges are the perfect crystal's in the same functional, a hybrid's from a coarse mesh plus r²SCAN's change to a fine one, and they aren't shifted to the measured gap. As a check of the size, r²SCAN's lowest structures were relaxed again in the large cell. There is no spin–orbit coupling, dispersion term or vibrational energy. Each run's spin is collinear and fixed. Open shells with no net spin were tried only on dangling bonds in a covalent crystal, or where some moments had turned over by themselves. Holes on separate anions were mostly tried only with parallel spins, so their net spin is undecided.", "known_error": "Against 60 measured levels of pairs, most of them in Si and none a deep one in an oxide, this method's HSE06 missed by 0.09 eV on average and by at most 0.42, so close levels or spins may be in the wrong order, and 14 of the 60 came out metastable or at or beyond a band's edge. Against 18 measured binding energies HSE06 missed by 0.21 eV on average and by at most 0.74, nearly always binding too strongly. Other functionals' values weren't checked against measurements. Levels in wide-gap oxides and nitrides are probably less sure, since they move with the share of exact exchange. The large cell moved about 95% of r²SCAN's levels and bindings by 0.09 eV or less, though it tends to move a layered host's further. Searching 61 defects again, with three times the random moves, found a lower state in HSE06 for 5 of them, by 0.2 to 0.5 eV, and at 7 of 183 stable charges.", "definitions": "The two parts are nearest neighbours of their kinds of site, and an interstitial lies beside its partner or on an atom beside it. A binding energy is the separate parts' energy less the pair's, so it's positive where they attract. At a fixed charge the parts share it in the cheapest way that their counted states allow, which may leave a hole (h⁺) or an electron (e⁻) to the crystal. At a given Fermi level each has its own stable charge, and electrons come and go at that level. A neutral defect is the lowest of its neutral state and its charged ones with their carriers given to the crystal, at the band's edge or self-trapped. Each charge has the lowest sites, shape and spin that were found for it, so a level may join states on unlike sites. Levels are thermodynamic. Stable charges, structures and unlabelled values are HSE06's. A level at or just beyond an edge is of a localised state, and may lie inside the real gap, above all where HSE06's is too narrow. Another functional's values are for the same charges, from its own valence band, and may lie outside its own gap. They're left out where no such state was obtained in it, or its lowest isn't counted. A state isn't counted if a carrier has over 30% of its weight spread on the far half of the atoms, so shallow, hydrogen-like levels are missing, and such a donor or acceptor shows as charged across the gap. Nor is one in which the host breaks down at an extreme charge, by joining its anions with more holes than the parts bring or by further atoms leaving their sites, though most that have a milder charge's shape do count, as do most pairs with v_O at +2. Such states weren't searched in full. A state's energy is its cell's less the perfect cell's, with its electrons exchanged at the valence band's top and no reservoir for its atoms. Its nearest atoms are in Å from its middle. An atom's moment is the spin in its share of the cell, which can be a neighbour's dangling bond's. A small v is a vacancy.", "band_gap_eV": {"HSE06": 4.18, "PBE0": 4.9, "r2SCAN": 3.03}, "binding_energies": {"at_fixed_charge": [{"reaction": "F_O(+1) + Ge_Ga(+1) → F_O–Ge_Ga(+2)", "binding_eV": {"HSE06": -0.86, "PBE0": -0.86, "r2SCAN": -0.87, "r2SCAN_in_the_large_cell": -0.86}}, {"reaction": "F_O(+1) + Ge_Ga(+1) + 2 e⁻ → F_O–Ge_Ga(0)", "binding_eV": {"HSE06": 0.14}}], "by_fermi_level_in_HSE06": [{"fermi_level": "the host's own trapped hole's", "reaction": "F_O(+1) + Ge_Ga(+1) → F_O–Ge_Ga(+2)", "binding_eV": {"HSE06": -0.86}}, {"fermi_level": "mid-gap", "reaction": "F_O(+1) + Ge_Ga(+1) → F_O–Ge_Ga(+2)", "binding_eV": {"HSE06": -0.86}}, {"fermi_level": "the conduction band's bottom", "reaction": "F_O(+1) + Ge_Ga(+1) + 2 e⁻ → F_O–Ge_Ga(0)", "binding_eV": {"HSE06": 0.14}}], "between_neutral_defects_in_HSE06": {"binding_eV": {"HSE06": 0.14}, "with_their_carriers_in_the_crystal": ["F_O(+1)", "Ge_Ga(+1)"]}, "further_apart_in_r2SCAN": {"charge": 2, "about": "Some pairings beyond nearest neighbours, on the nearest pair's kinds of site, each relaxed once at its spin, with no search. A negative energy means that it's bound more strongly.", "pairings": [{"sites_apart_Å": 3.53, "energy_above_the_nearest_pair_eV": {"r2SCAN": -0.33}}, {"sites_apart_Å": 3.65, "energy_above_the_nearest_pair_eV": {"r2SCAN": -0.44}}, {"sites_apart_Å": 4.4, "energy_above_the_nearest_pair_eV": {"r2SCAN": -0.45}}, {"sites_apart_Å": 4.4, "energy_above_the_nearest_pair_eV": {"r2SCAN": -0.44}}]}}, "stable_charges_in_HSE06": [2, 0], "charge_transition_levels": [{"transition": "(+2/0)", "above_valence_band_eV": {"HSE06": 3.68, "PBE0": 4.07, "r2SCAN": 2.76, "r2SCAN_in_the_large_cell": 2.76}, "below_conduction_band_in_HSE06_eV": 0.5}], "levels_of_metastable_charges_between": [{"transition": "(+2/+1)", "above_valence_band_eV": {"HSE06": 3.92, "r2SCAN": 2.94}, "below_conduction_band_in_HSE06_eV": 0.26}, {"transition": "(+1/0)", "above_valence_band_eV": {"HSE06": 3.44, "r2SCAN": 2.58}, "below_conduction_band_in_HSE06_eV": 0.74}], "parts_alone": {"F_O": {"stable_charges_in_HSE06": [1], "charge_transition_levels": []}, "Ge_Ga": {"stable_charges_in_HSE06": [1], "charge_transition_levels": []}}, "states": [{"method": "HSE06", "charge": 2, "stable_for_fermi_levels_eV": [0.0, 3.68], "net_spin_μB": 0, "structure": "One F lies on a 3-fold site of O, with 2 Ga at 1.96 to 2.24 Å and 1 Ge at 2.13 Å. One Ge lies on a 6-fold site of Ga, with 5 O at 1.85 to 1.93 Å and 1 F at 2.13 Å. Those two atoms are 2.13 Å apart.", "energy_eV": {"HSE06": -757.776}, "of_which_Kumagai_Oba_correction_eV": 0.617, "nearest_atoms": ["F 0.18 -0.78 -0.71", "Ge -0.18 0.78 0.71", "O -1.96 0.66 0.22", "O 0.15 2.10 -0.54", "O -0.33 2.12 1.98", "O 1.65 0.63 1.13", "O -0.34 -0.77 1.85", "Ga -0.32 -0.86 -2.60", "Ga -0.17 -2.52 0.65"], "next_state_found": {"method": "HSE06", "higher_by_eV": {"HSE06": 0.06}, "net_spin_μB": 0, "structure": "One F lies on a 3-fold site of O, with 1 Ge at 1.80 Å, 2 Ga at 2.35 Å and 9 O at 2.72 to 2.96 Å. One Ge lies on a 4-fold site of Ga, with 3 O at 1.72 to 1.73 Å and 1 F at 1.80 Å. Those two atoms are 1.80 Å apart."}}, {"method": "HSE06", "charge": 1, "stable_for_fermi_levels_eV": null, "net_spin_μB": 1, "structure": "One F lies on a 3-fold site of O, with 2 Ga at 2.00 Å, 1 Ge at 2.19 Å and 1 O at 2.45 Å. One Ge lies on a 4-fold site of Ga, with 3 O at 1.80 to 1.81 Å and 1 F at 2.19 Å. Those two atoms are 2.19 Å apart. Its largest moments, in μB, are 0.43 on Ge, 0.12 on F and 0.12 on O.", "energy_eV": {"HSE06": -753.852}, "of_which_Kumagai_Oba_correction_eV": 0.16}, {"method": "HSE06", "charge": 0, "stable_for_fermi_levels_eV": [3.68, 4.18], "net_spin_μB": 0, "structure": "One F lies 0.69 Å from a 3-fold site of O, with 2 Ga at 1.83 to 1.93 Å. One Ge lies 0.34 Å from a 4-fold site of Ga, with 3 O at 1.83 to 1.90 Å. Those two atoms are 2.44 Å apart.", "energy_eV": {"HSE06": -750.412}, "of_which_Kumagai_Oba_correction_eV": 0, "nearest_atoms": ["F 0.81 0.82 0.39", "Ge -0.81 -0.82 -0.39", "Ga 2.61 0.48 0.30", "O -1.22 -1.16 -2.15", "O -2.03 -1.16 1.02", "O 0.25 -2.36 -0.06", "Ga -0.69 1.79 -0.31", "O 2.25 2.06 1.83", "O -0.21 0.44 2.73", "O 2.77 2.00 -0.84", "O 0.35 3.37 -0.03", "O 2.17 -1.06 1.75"], "next_state_found": {"method": "HSE06", "higher_by_eV": {"HSE06": 0.28}, "net_spin_μB": 0, "structure": "One F lies 0.43 Å from a 4-fold site of O, with 3 Ga at 1.98 to 2.04 Å, 3 O at 2.35 to 2.44 Å and 1 Ge at 2.36 Å. One Ge lies on a 4-fold site of Ga, with 3 O at 1.83 to 1.92 Å and 1 F at 2.36 Å. Those two atoms are 2.36 Å apart."}}], "search": {"charges_tried": [-2, -1, 0, 1, 2], "r2SCAN_relaxations_in_the_small_cell": 355, "r2SCAN_relaxations_in_the_main_cell": 32, "HSE06_relaxations": 11}, "host_crystal": {"lattice": "relaxed in r²SCAN", "primitive_cell_Å": ["0.0000 3.0389 0.0000", "-1.3883 0.0000 5.6397", "6.1273 -1.5195 0.0024"], "atoms_Å": ["Ga 0.7000 0.0000 1.6630", "Ga 4.0390 1.5195 3.9792", "Ga 3.9246 0.0000 1.0480", "Ga 0.8144 1.5195 4.5941", "O 1.1667 0.0000 3.4363", "O 3.5723 1.5195 2.2059", "O 2.0360 0.0000 0.3591", "O 2.7030 1.5195 5.2830", "O 5.0319 0.0000 4.2674", "O -0.2929 1.5195 1.3748"], "static_permittivity_in_r2SCAN_xx_yy_zz": [10.2, 10.4, 12.2], "supercells": {"small": {"atoms": 80, "nearest_image_Å": 9.5}, "main": {"atoms": 170, "nearest_image_Å": 12.6, "matrix": [[-2, -2, -1], [-4, 1, 0], [1, -1, -2]], "k_point": [0.23, -0.188, -0.083]}, "large": {"atoms": 340, "nearest_image_Å": 16.3}}}, "notes_on_the_results": {"notes_with_values_in_HSE06_unless_they_name_another_method": ["In HSE06 the host traps a hole by itself, 0.24 eV from the band's edge, so a further one that a defect holds no more than 0.05 eV deeper isn't counted."]}, "run_times": ["search of many r²SCAN relaxations, four at a time, in the small cell, 9 runs (80 atoms): 889 to 2,693 s each on 16 vCPUs (AMD EPYC).", "r²SCAN relaxation, in the main cell, 37 runs: 52 to 236 s each on 8 vCPUs (AMD EPYC, Intel Xeon).", "HSE06 band edges, in the primitive cell (10 atoms): 16 s on 32 vCPUs (AMD EPYC).", "r²SCAN band edges, in the primitive cell, 2 runs (10 atoms): 4 to 44 s each on 32 vCPUs (AMD EPYC).", "HSE06 relaxation, in the main cell, 12 runs: 7 to 15 s each on one H100.", "r²SCAN relaxation, in the large cell: 58 s on 32 vCPUs (AMD EPYC).", "r²SCAN relaxation, in the large cell, 2 runs: 6 s each on one H100.", "PBE0 relaxation, in the main cell, 3 runs: 6 to 7 s each on one H100.", "PBE0 band edges, in the primitive cell (10 atoms): 13 s on 32 vCPUs (AMD EPYC)."]}